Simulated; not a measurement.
{"formula": "Ba2ScTaSe6", "space_group": "R-3m", "property": "relaxed structure and formation energy", "method": {"name": "r²SCAN+rVV10", "program": "dft"}, "notes": ["A learned potential took the relaxation's first steps, and DFT finished it. No distortion of lower symmetry was looked for, except any that an order of spins or orbitals brings, so the crystal may be unstable against one.", "The values with spin–orbit coupling rest on a further run, with no atom moved. All the others leave it out.", "The hull is built from a list of measured and predicted phases of these elements, in the same method. Most of those were relaxed by a learned potential and then loosely by DFT, which in a few left the potential's cell as it was.", "In our tests the cohesive energies of 22 transition metals missed by 0.4 eV per atom on average, and a compound carries its elements' errors in proportion.", "A label such as Ba1 counts that element's sites, in the structure's order.", "Our list of phases has no other structure of this formula, so none was compared."], "caution": "Some of these results are doubtful; see the notes after them.", "values": {"formation_energy_eV_per_atom": -1.732, "energy_above_hull_meV_per_atom": 64, "cohesive_energy_eV_per_atom": 5.05, "band_gap_eV": 0.0, "states_at_fermi_level_per_eV_per_atom": 0.018, "unenhanced_sommerfeld_coefficient_mJ_per_K2_per_mol_of_atoms": 0.04, "density_g_per_cm3": 5.9, "volume_Å3_per_atom": 27.41, "magnetic_order": "none", "formation_energy_with_spin_orbit_eV_per_atom": -1.731, "band_gap_with_spin_orbit_eV": 0.0, "states_at_fermi_level_with_spin_orbit_per_eV_per_atom": 0.02, "dimensions_of_bonding": 3, "is_polar": false, "nearest_neighbours_Å": {"Ta–Se": 2.52, "Sc–Se": 2.59, "Ba–Se": 3.58}, "neighbours": {"Ba1 and Ba2": "12 Se at 3.58 to 3.80 Å", "Sc": "6 Se (3 at 2.59 and 3 at 2.67 Å) and 1 Ta at 3.13 Å [ScSe₆ octahedron]", "Ta1": "6 Se at 2.52 Å [TaSe₆ octahedron]", "Ta2": "6 Se at 2.59 Å and 2 Sc at 3.13 Å [TaSe₆ octahedron]", "Se1 and Se2": "1 Ta at 2.52 to 2.59 Å, 1 Sc at 2.59 to 2.67 Å (Ta–Se–Sc 73 to 180°) and 4 Ba at 3.58 to 3.80 Å"}, "lowest_mixture_of_other_formulas": [{"formula": "Ba3Ta2Se8", "space_group": "P2", "share_of_atoms": 0.65, "formation_energy_eV_per_atom": -1.608, "structure_is_by_analogy": true}, {"formula": "BaSc2Se4", "space_group": "Pnma", "share_of_atoms": 0.35, "formation_energy_eV_per_atom": -2.143, "structure_is_by_analogy": true}], "energy_above_that_mixture_meV_per_atom": 64}, "structure": {"cell": {"a": 7.196, "c": 36.665}, "sites": [["Ba", "6c", 0, 0, 0.126], ["Ba", "6c", 0, 0, 0.2947], ["Sc", "6c", 0, 0, 0.4147], ["Ta", "3a", 0, 0, 0], ["Ta", "3b", 0, 0, 0.5], ["Se", "18h", 0.1641, 0.8359, 0.0403], ["Se", "18h", 0.164, 0.836, 0.2074]], "relaxed_in": "r²SCAN+rVV10", "before_relaxation": {"source": "a calculated one from the Alexandria database", "space_group": "R-3m", "cell": {"a": 7.269, "c": 37.145}, "sites": [["Ba", "6c", 0, 0, 0.1261], ["Ba", "6c", 0, 0, 0.2969], ["Sc", "6c", 0, 0, 0.4151], ["Ta", "3a", 0, 0, 0], ["Ta", "3b", 0, 0, 0.5], ["Se", "18h", 0.1642, 0.8358, 0.0403], ["Se", "18h", 0.1645, 0.8355, 0.2073]]}}, "notes_on_the_results": {"notes": ["The states at the Fermi level are averaged over about 0.1 eV. The mesh of k-points doesn't resolve so few, so they and the Sommerfeld coefficient are only rough.", "Through its 12 Se, Ba1 shares faces with 7 Ba, 3 Sc and 4 Ta, and corners with 9 Ba and 3 Sc. Through its 12 Se, Ba2 shares faces with 7 Ba, 4 Sc and 3 Ta, and corners with 9 Ba and 3 Ta. Through its 6 Se, Sc shares faces with 7 Ba and 1 Ta, and corners with 3 Ba and 3 Ta. Through its 6 Se, Ta1 shares faces with 8 Ba, and corners with 6 Sc. Through its 6 Se, Ta2 shares faces with 6 Ba and 2 Sc, and corners with 6 Ba.", "The formation energy is relative to bcc Ba, hcp Sc (ferromagnetic in r²SCAN+rVV10, unlike the real metal; the moments lower that metal by about 40 meV per Sc atom), bcc Ta and trigonal Se.", "No lower state came from starting with parallel spins.", "Any gap is under 0.05 eV, as the valence and conduction bands touch or nearly do.", "With spin–orbit coupling any gap is at most 0.03 eV.", "Its bands, in r²SCAN+rVV10, touch or overlap only slightly, and that functional can close a real gap."], "on_the_method": {"known_error": "On compounds with a large volume per atom in our tests, it missed measured formation enthalpies by 0.06 eV per atom and volumes by 1.7% on average. Its competing phases and elements may have used any of our builds. Put on one zero, their energies agreed within 0.13 meV per atom in nine of ten, but about one magnetic run in fifty ended in another state."}}, "run_times": {"relaxation_and_ground_state": ["The learned potential PET-MAD, first guess at the structure, which DFT may not use (20 atoms): 15 s on 4 vCPUs (AMD EPYC).", "r²SCAN+rVV10 single point, 2 runs (20 atoms): 17 s (64 k-points, light settings) and 21 s (25 k-points, spin-polarised) on 4 vCPUs (AMD EPYC).", "r²SCAN+rVV10 single point, 3 runs (20 atoms): from 10 s (64 k-points, spin-polarised, light settings) to 16 s (196 k-points) on 16 vCPUs (AMD EPYC), summing to 36 s.", "r²SCAN+rVV10 relaxation (20 atoms, 75 k-points, 7 steps): 21 s on 16 vCPUs (AMD EPYC).", "r²SCAN+rVV10 single point with band energies, 5 runs (20 atoms, 108 k-points): from 7 s (bands at 10 k-points) to 52 s (bands at 157 k-points) on 16 vCPUs (AMD EPYC), summing to 1.8 min.", "r²SCAN+rVV10 single point with density of states (20 atoms, 32 k-points, 256-point k-mesh for the density of states): 23 s on 16 vCPUs (AMD EPYC).", "r²SCAN+rVV10+SOC single point with density of states (20 atoms, 32 k-points, 256-point k-mesh for the density of states): 4.5 min on 16 vCPUs (AMD EPYC).", "r²SCAN+rVV10+SOC single point with band energies (20 atoms, 32 k-points, bands at 11 k-points): 31 s on 16 vCPUs (AMD EPYC).", "Together these used 2.2 vCPU-hours."]}}